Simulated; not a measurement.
{"formula": "Y4SbAs2", "space_group": "Cmcm", "property": "relaxed structure and formation energy", "method": {"name": "r²SCAN+rVV10", "program": "dft", "known_error": "On compounds with a large volume per atom in our tests, it missed measured formation enthalpies by 0.06 eV per atom and volumes by 1.7% on average. Its competing phases and elements may have used any of our builds. Put on one zero, their energies agreed within 0.13 meV per atom in nine of ten, but about one magnetic run in fifty ended in another state."}, "notes": ["A learned potential took the relaxation's first steps, and DFT finished it. No distortion of lower symmetry was looked for, except any that an order of spins or orbitals brings, so the crystal may be unstable against one.", "The values with spin–orbit coupling rest on a further run, with no atom moved and the spins started along c. All the others leave it out.", "The hull is built from a list of measured and predicted phases of these elements, in the same method. Most of those were relaxed by a learned potential and then loosely by DFT, which in a few left the potential's cell as it was.", "In our tests the cohesive energies of 22 transition metals missed by 0.4 eV per atom on average, and a compound carries its elements' errors in proportion.", "The states at the Fermi level are averaged over about 0.1 eV.", "A label such as Y1 counts that element's sites, in the structure's order.", "The formation energy is relative to hcp Y (ferromagnetic in r²SCAN+rVV10, unlike the real metal; the moments lower that metal by about 40 meV per Y atom), rhombohedral Sb and grey As.", "Our list of phases has no other structure of this formula, so none was compared."], "caution": "Some of these results are doubtful; see the notes after them.", "values": {"formation_energy_eV_per_atom": -1.431, "energy_above_hull_meV_per_atom": 41, "cohesive_energy_eV_per_atom": 5.19, "band_gap_eV": 0.0, "states_at_fermi_level_per_eV_per_atom": 0.55, "unenhanced_sommerfeld_coefficient_mJ_per_K2_per_mol_of_atoms": 1.3, "density_g_per_cm3": 5.51, "volume_Å3_per_atom": 27.02, "magnetic_order": "antiferromagnetic", "kind_of_order_is_decided_in_this_method": true, "net_moment_μB_per_formula_unit": 0.0, "formation_energy_with_spin_orbit_eV_per_atom": -1.432, "band_gap_with_spin_orbit_eV": 0.0, "states_at_fermi_level_with_spin_orbit_per_eV_per_atom": 0.55, "dimensions_of_bonding": 3, "is_polar": false, "nearest_neighbours_Å": {"Y–As": 2.78, "Y–Sb": 3.04}, "neighbours": {"Y1": "4 As at 2.87 Å and 2 Sb at 3.70 Å [YAs₄ square]", "Y2": "2 As at 2.78 Å and 2 Sb at 3.04 Å [YAs₂Sb₂, with angles of 86, 106 and 136°]", "Y3": "3 As (1 at 2.78 and 2 at 2.85 Å), 2 Sb at 3.20 Å and 1 Y at 3.55 Å", "Sb": "8 Y (2 at 3.04, 4 at 3.20 and 2 at 3.70 Å)", "As": "6 Y (2 at 2.78, 2 at 2.85 and 2 at 2.87 Å) [AsY₆ octahedron, angles 87 to 93°]"}, "lowest_mixture_of_other_formulas": [{"formula": "YAs", "space_group": "Fm-3m", "share_of_atoms": 0.571, "formation_energy_eV_per_atom": -1.831, "structure_is_from": "the Materials Project"}, {"formula": "Y5Sb3", "space_group": "P6_3/mcm", "share_of_atoms": 0.381, "formation_energy_eV_per_atom": -1.117, "structure_is_from": "the Materials Project"}, {"formula": "Y", "share_of_atoms": 0.048}], "energy_above_that_mixture_meV_per_atom": 41}, "structure": {"cell": {"a": 4.142, "b": 13.432, "c": 13.597}, "sites": [["Y", "4a", 0, 0, 0], ["Y", "4c", 0, 0.4429, 0.25], ["Y", "8f", 0, 0.2669, 0.6194], ["Sb", "4c", 0, 0.1083, 0.25], ["As", "8f", 0, 0.3656, 0.0606]], "relaxed_in": "r²SCAN+rVV10", "before_relaxation": {"source": "a calculated one from the Alexandria database", "space_group": "Cmcm", "cell": {"a": 4.167, "b": 13.446, "c": 13.714}, "sites": [["Y", "4a", 0, 0, 0], ["Y", "4c", 0, 0.4413, 0.25], ["Y", "8f", 0, 0.2666, 0.6199], ["Sb", "4c", 0, 0.1085, 0.25], ["As", "8f", 0, 0.3653, 0.0595]]}}, "notes_on_the_results": {"notes": ["Through its 4 As, Y1 shares edges with 4 Y, and corners with 12 Y (Y–As–Y 92 to 179°). Through its 2 As, Y2 shares corners with 10 Y (Y–As–Y 88 to 174°). Through its 3 As, Y3 shares edges with 3 Y, and corners with 9 Y (Y–As–Y 88 to 179°). That count leaves out Sb.", "Only some starts reach its moments, and DFT often gives such a metal moments that the real one lacks, so this one's may not be real."]}, "run_times": {"relaxation_and_ground_state": ["The learned potential PET-MAD, first guess at the structure, which DFT may not use (14 atoms): 13 s on 4 vCPUs (AMD EPYC).", "r²SCAN+rVV10 single point, 2 runs (14 atoms): 29 s (96 k-points, light settings) and 42 s (24 k-points, spin-polarised) on 4 vCPUs (Intel Xeon).", "r²SCAN+rVV10 single point, 10 runs: from 15 s (14 atoms, 96 k-points, spin-polarised, light settings) to 96 s (14 atoms, 240 k-points, spin-polarised) on 16 vCPUs, summing to 6.3 min.", "r²SCAN+rVV10 relaxation, 3 runs: from 17 s (14 atoms, 96 k-points, 4 steps) to 1.7 min (28 atoms, 48 k-points, spin-polarised, 5 steps) on 16 vCPUs, summing to 2.6 min.", "r²SCAN+rVV10 single point with band energies (28 atoms, 120 k-points, bands at 78 k-points, spin-polarised): 85 s on 16 vCPUs (AMD EPYC).", "r²SCAN+rVV10 single point with density of states (28 atoms, 32 k-points, 256-point k-mesh for the density of states, spin-polarised): 73 s on 16 vCPUs (Intel Xeon).", "r²SCAN+rVV10+SOC single point with density of states (28 atoms, 32 k-points, 256-point k-mesh for the density of states): 4.8 min on 16 vCPUs (Intel Xeon).", "Together these used 4.4 vCPU-hours."]}}